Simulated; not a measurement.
{"material": "amorphous SiO₂/largely crystalline HfO₂ with an oxide layer of 75% P and 25% La", "family": "dipole layers between amorphous silica and largely crystalline hafnia", "design": {"dopant": "La", "codopant": "P", "share": 75}, "added_cations_1e14_per_cm2": {"La": 1.81, "P": 5.44}, "method": "Learned potentials made this structure. NEP89 quenched the two films, and PET-MAD relaxed them, and then, with every mass set to 25 u, melted the middle of the stack at 5000 K, held it at 3200 K for 4.5 ps, cooled it to 1400 K in 9 ps and then to 100 K, and relaxed it. r²SCAN at 500 eV (PAW, Γ point, dipole correction) then relaxed it for up to 12 steps, towards 0.12 eV/Å. Atoms tagged 0 stayed where the potentials put them, and those tagged 2 moved as one body. The undoped stacks' and crystalline oxides' values were calculated beforehand in the DFT code, with the same PAW files. A threshold shift is the vacuum step of a blank, which is the same stack with a layer of HfO₂, less this stack's. In trials with P alone, no chain of bonds joined the silica to the hafnia in 3 of 16 cells. The shift of such a cell is that of two separate faces with the oxide between them, and not of a bonded gate stack.", "check_against_measurements": "This method missed its check: for six elements, differences between mean shifts were 0.32 V off, where 0.25 was allowed and predicting no change gives 0.44. That supports a large change's direction, and not its size. The other quantities are unchecked. No measured shift was compared for P.", "limits": "There is no silicon channel, gate metal or fixed charge, and the layer was put at the interface by hand. The potentials have no explicit long-range electrostatics. PET-MAD's energies favour large dipoles more than r²SCAN's do, so it probably exaggerates differences between layers. The slab's free faces can set its gap. The melt's height is fixed by an assumed volume for each oxide, which the added thickness mostly repeats.", "note": "This is one small glass. Its step scatters from glass to glass by 0.6 to 1.2 V, depending on the layer, so only the mean of many is a prediction. A state's shares are as the DFT code divides it among the atoms, and another division would give other shares.", "zero_of_the_shifts": "The blank only adds HfO₂ to HfO₂, which should shift nothing, yet its vacuum step lies 0.26 ± 0.05 V from that of the stack with no layer, for an unknown cause. So the zero of these shifts is unsure by about that much, and those from the blank were mostly more negative than the measured ones.", "threshold_shift_of_all_cells_V": {"mean": -0.51, "standard_error": 0.103, "cells": 127, "mean_from_the_stack_with_no_layer": -0.246}, "r2SCAN": {"vacuum_step_hafnia_less_silica_eV": 0.52, "slab_gap_eV": 4.171, "highest_filled_state_shares": {"Si": 0.01, "O": 0.95, "Hf": 0.0, "P": 0.04, "La": 0.01}, "lowest_empty_state_shares": {"Si": 0.0, "O": 0.05, "Hf": 0.01, "P": 0.01, "La": 0.94}, "threshold_shift_V": -0.916, "largest_force_left_eV_per_angstrom": 0.114, "dopants": {"La": {"effective_coordination_number": 5.34, "oxygen_bond_angstrom": 2.471, "share_of_its_oxygens_on_Si": 0.0, "share_of_its_oxygens_on_Hf": 0.36}, "P": {"effective_coordination_number": 3.93, "oxygen_bond_angstrom": 1.537, "share_of_its_oxygens_on_Si": 0.21, "share_of_its_oxygens_on_Hf": 0.46}}, "Si_O_Si_bridges": 45, "oxygens_on_one_Si": 6, "O_O_bonds": 0}, "structure_from_the_learned_potentials": {"cell_angstrom": [10.5, 10.5, 31.0], "elements": "Si O O Si Si Si Si O O Si Si O Si O O O O O O Si O O Si O O O O Si O Si O Si O O O O O O Si O O O Si O Si O Si Si O Si O Si Si O O Si O O O O O O O Si O Si O O O O O O O O O O Hf O O O O O O Hf Hf O Hf Hf Hf Hf O Hf O O Hf Hf Hf O O O O O O Hf Hf O O O O O O O Hf O O Hf O O O O O Hf O Hf O O O O O O O Hf O Hf O Hf Hf O O O Hf O Hf Hf O O P O O O P O O P O O La O O P P O O O O La O P O O", "tags": "11100111110010101000110110011010100010101011100001110010100110110111010111121121121111111211121121112122112111212211122121112212122112112111221111111111111111111111111111", "positions_angstrom": [[0.357, 0.806, 12.886], [4.594, 4.551, 10.732], [3.165, 8.496, 11.964], [3.596, 3.694, 6.579], [5.059, 10.08, 8.399], [7.99, 4.301, 12.059], [3.17, 4.977, 14.399], [9.633, 0.256, 12.0], [5.592, 9.748, 12.32], [1.582, 8.694, 12.293], [6.963, 6.134, 8.166], [6.933, 4.547, 8.457], [9.746, 9.586, 10.875], [4.485, 0.013, 5.189], [6.477, 4.005, 12.543], [4.47, 0.942, 7.703], [1.39, 1.891, 12.231], [0.477, 1.61, 7.846], [4.698, 9.013, 7.251], [1.615, 8.083, 7.038], [4.398, 5.263, 13.384], [10.312, 5.901, 9.272], [4.222, 6.594, 6.532], [0.176, 4.753, 11.546], [8.169, 3.517, 10.657], [10.227, 4.294, 7.188], [6.672, 10.283, 8.566], [4.218, 9.649, 11.459], [3.967, 2.871, 12.631], [5.058, 1.201, 6.186], [9.473, 3.28, 15.806], [3.952, 9.093, 5.788], [9.754, 10.464, 9.553], [4.401, 7.62, 5.251], [2.312, 8.982, 5.829], [0.42, 6.954, 6.966], [3.339, 6.247, 15.455], [8.428, 6.353, 7.464], [4.368, 3.341, 9.638], [5.656, 6.439, 7.274], [0.749, 8.96, 10.938], [4.059, 3.789, 8.127], [2.958, 1.948, 11.762], [3.195, 2.379, 10.219], [7.234, 3.234, 9.359], [4.502, 2.638, 5.735], [7.608, 0.792, 7.667], [0.862, 3.185, 7.663], [8.03, 2.126, 8.538], [7.59, 7.191, 11.096], [1.164, 9.927, 13.321], [0.88, 4.988, 10.067], [9.959, 5.845, 7.705], [2.048, 3.235, 6.563], [8.645, 8.412, 10.935], [10.395, 0.1, 8.1], [6.95, 6.907, 9.62], [1.39, 3.783, 9.09], [3.802, 5.15, 5.931], [4.47, 9.647, 9.851], [3.411, 0.442, 11.9], [8.996, 0.065, 7.238], [1.83, 5.02, 13.51], [4.894, 4.183, 12.301], [0.916, 9.347, 7.839], [1.261, 5.796, 12.256], [5.798, 2.564, 9.727], [6.428, 7.52, 12.211], [6.688, 1.162, 6.351], [2.065, 5.888, 10.797], [2.917, 7.122, 7.447], [8.259, 5.864, 11.76], [4.323, 2.893, 21.428], [1.289, 6.316, 19.552], [9.163, 7.561, 21.998], [6.787, 0.237, 25.811], [10.012, 7.343, 20.048], [6.749, 0.737, 16.75], [8.716, 6.013, 24.171], [9.782, 5.422, 20.914], [9.192, 2.751, 21.018], [9.981, 3.973, 23.43], [7.924, 10.224, 18.706], [8.439, 1.044, 20.152], [10.228, 2.261, 17.552], [2.913, 5.024, 17.607], [1.078, 10.119, 19.94], [5.606, 6.161, 21.12], [0.223, 2.338, 22.382], [5.314, 5.814, 24.681], [2.978, 9.265, 20.204], [5.657, 2.123, 22.798], [5.449, 3.683, 15.926], [3.627, 9.405, 24.639], [4.981, 9.317, 20.892], [10.337, 5.88, 22.894], [7.653, 7.592, 23.465], [6.856, 4.906, 20.33], [3.327, 7.526, 17.577], [3.591, 5.36, 20.845], [6.699, 4.815, 25.655], [1.793, 9.834, 16.054], [0.419, 7.514, 23.935], [5.547, 9.856, 24.621], [1.894, 4.335, 19.45], [6.461, 8.104, 21.715], [7.46, 2.68, 23.721], [6.34, 5.951, 22.974], [0.055, 8.717, 18.664], [3.672, 7.682, 22.29], [2.038, 2.476, 23.556], [4.786, 7.504, 19.849], [2.791, 0.548, 23.384], [6.112, 7.884, 24.791], [0.96, 8.268, 21.232], [2.783, 7.337, 20.459], [4.128, 0.391, 21.827], [6.432, 0.269, 23.004], [4.672, 4.1, 23.658], [5.222, 10.359, 19.252], [3.56, 6.545, 25.183], [2.996, 4.047, 22.588], [10.428, 1.138, 19.169], [6.976, 2.858, 16.717], [8.595, 9.271, 24.082], [9.939, 0.805, 23.526], [3.759, 0.947, 16.533], [8.951, 2.4, 25.76], [1.376, 0.74, 21.644], [1.887, 5.639, 23.148], [4.507, 1.291, 24.207], [8.608, 4.303, 19.677], [5.532, 2.65, 18.178], [8.229, 0.929, 24.642], [3.084, 2.798, 18.88], [10.237, 9.308, 22.852], [8.353, 4.056, 24.856], [6.57, 1.696, 20.801], [1.448, 3.587, 21.219], [1.492, 1.805, 16.669], [2.51, 7.672, 23.939], [1.505, 9.603, 23.687], [4.762, 1.759, 19.762], [3.825, 3.059, 16.886], [1.162, 6.597, 16.618], [8.599, 6.481, 18.776], [2.635, 6.388, 16.856], [9.505, 10.082, 21.036], [7.72, 4.658, 17.568], [6.469, 6.83, 17.384], [9.003, 2.695, 14.455], [0.112, 3.943, 18.592], [2.946, 3.648, 15.229], [7.953, 10.394, 17.183], [7.827, 9.012, 16.569], [8.316, 2.476, 18.499], [5.288, 8.753, 16.788], [7.76, 9.194, 13.599], [10.078, 1.62, 14.09], [6.398, 8.739, 13.269], [2.313, 0.482, 16.879], [0.978, 7.289, 12.871], [2.285, 0.16, 18.363], [8.967, 3.736, 13.29], [8.775, 6.554, 16.259], [10.271, 8.437, 16.243], [9.298, 0.501, 16.712], [7.846, 6.21, 17.386], [7.607, 2.203, 14.738], [5.487, 8.426, 14.462]]}, "structure_after_r2SCAN": {"cell_angstrom": [10.5, 10.5, 31.0], "elements": "Si O O Si Si Si Si O O Si Si O Si O O O O O O Si O O Si O O O O Si O Si O Si O O O O O O Si O O O Si O Si O Si Si O Si O Si Si O O Si O O O O O O O Si O Si O O O O O O O O O O Hf O O O O O O Hf Hf O Hf Hf Hf Hf O Hf O O Hf Hf Hf O O O O O O Hf Hf O O O O O O O Hf O O Hf O O O O O Hf O Hf O O O O O O O Hf O Hf O Hf Hf O O O Hf O Hf Hf O O P O O O P O O P O O La O O P P O O O O La O P O O", "tags": "11100111110010101000110110011010100010101011100001110010100110110111010111121121121111111211121121112122112111212211122121112212122112112111221111111111111111111111111111", "positions_angstrom": [[0.425, 0.768, 12.841], [4.616, 4.555, 10.696], [3.192, 8.457, 11.927], [3.596, 3.694, 6.579], [5.059, 10.08, 8.399], [8.029, 4.278, 12.053], [3.248, 4.885, 14.387], [9.68, 0.214, 11.989], [5.607, 9.69, 12.324], [1.616, 8.648, 12.266], [6.963, 6.134, 8.166], [6.933, 4.547, 8.457], [9.767, 9.546, 10.866], [4.485, 0.013, 5.189], [6.508, 3.996, 12.509], [4.47, 0.942, 7.703], [1.435, 1.856, 12.167], [0.477, 1.61, 7.846], [4.698, 9.013, 7.251], [1.615, 8.083, 7.038], [4.421, 5.247, 13.333], [10.326, 5.893, 9.274], [4.222, 6.594, 6.532], [0.203, 4.731, 11.561], [8.199, 3.51, 10.639], [10.227, 4.294, 7.188], [6.672, 10.283, 8.566], [4.248, 9.612, 11.453], [4.014, 2.854, 12.574], [5.058, 1.201, 6.186], [9.409, 3.098, 15.799], [3.952, 9.093, 5.788], [9.774, 10.447, 9.555], [4.401, 7.62, 5.251], [2.312, 8.982, 5.829], [0.42, 6.954, 6.966], [3.484, 6.115, 15.474], [8.428, 6.353, 7.464], [4.385, 3.333, 9.626], [5.656, 6.439, 7.274], [0.762, 8.898, 10.919], [4.059, 3.789, 8.127], [3.005, 1.919, 11.724], [3.214, 2.359, 10.181], [7.243, 3.236, 9.359], [4.502, 2.638, 5.735], [7.608, 0.792, 7.667], [0.862, 3.185, 7.663], [8.03, 2.126, 8.538], [7.613, 7.16, 11.093], [1.237, 9.901, 13.274], [0.893, 4.983, 10.078], [9.959, 5.845, 7.705], [2.048, 3.235, 6.563], [8.665, 8.378, 10.899], [10.395, 0.1, 8.1], [6.955, 6.889, 9.621], [1.39, 3.783, 9.09], [3.802, 5.15, 5.931], [4.482, 9.622, 9.839], [3.468, 0.423, 11.875], [8.996, 0.065, 7.238], [1.873, 4.977, 13.541], [4.931, 4.174, 12.259], [0.916, 9.347, 7.839], [1.309, 5.748, 12.279], [5.812, 2.554, 9.72], [6.449, 7.47, 12.2], [6.688, 1.162, 6.351], [2.095, 5.856, 10.808], [2.917, 7.122, 7.447], [8.304, 5.841, 11.75], [4.532, 2.603, 21.332], [1.481, 6.036, 19.482], [9.379, 7.27, 21.918], [7.003, -0.068, 25.722], [10.226, 7.062, 19.985], [6.936, 0.506, 16.642], [8.933, 5.708, 24.082], [10.003, 5.133, 20.84], [9.394, 2.446, 20.932], [10.197, 3.668, 23.341], [8.146, 9.973, 18.566], [8.638, 0.753, 20.052], [10.392, 2.017, 17.473], [3.124, 4.794, 17.574], [1.304, 9.86, 19.841], [5.795, 5.87, 21.049], [0.426, 2.038, 22.304], [5.53, 5.508, 24.592], [3.201, 9.009, 20.114], [5.869, 1.82, 22.702], [5.632, 3.517, 15.883], [3.843, 9.1, 24.55], [5.214, 9.037, 20.807], [10.555, 5.576, 22.819], [7.869, 7.286, 23.376], [7.068, 4.622, 20.287], [3.427, 7.3, 17.647], [3.772, 5.069, 20.737], [6.915, 4.51, 25.566], [1.98, 9.592, 15.976], [0.635, 7.209, 23.846], [5.763, 9.551, 24.532], [2.085, 4.06, 19.4], [6.675, 7.798, 21.63], [7.677, 2.375, 23.632], [6.548, 5.651, 22.886], [0.273, 8.456, 18.6], [3.889, 7.382, 22.186], [2.255, 2.171, 23.467], [5.012, 7.234, 19.769], [3.007, 0.243, 23.294], [6.328, 7.579, 24.702], [1.179, 8.0, 21.135], [2.998, 7.072, 20.331], [4.358, 0.114, 21.729], [6.648, -0.036, 22.915], [4.889, 3.795, 23.569], [5.431, 10.056, 19.128], [3.776, 6.24, 25.094], [3.206, 3.74, 22.511], [10.628, 0.864, 19.048], [7.148, 2.637, 16.655], [8.811, 8.966, 23.993], [10.155, 0.5, 23.437], [3.926, 0.751, 16.401], [9.167, 2.095, 25.671], [1.598, 0.45, 21.551], [2.103, 5.334, 23.06], [4.723, 0.986, 24.118], [8.82, 4.025, 19.617], [5.706, 2.373, 18.089], [8.445, 0.624, 24.553], [3.274, 2.542, 18.791], [10.455, 9.012, 22.767], [8.569, 3.751, 24.767], [6.759, 1.372, 20.695], [1.653, 3.276, 21.145], [1.646, 1.566, 16.571], [2.726, 7.367, 23.85], [1.721, 9.298, 23.598], [4.936, 1.468, 19.665], [4.01, 2.867, 16.806], [1.302, 6.308, 16.629], [8.79, 6.253, 18.724], [2.779, 6.166, 16.878], [9.716, 9.808, 20.944], [7.856, 4.43, 17.563], [6.649, 6.624, 17.368], [9.019, 2.573, 14.393], [0.297, 3.676, 18.523], [3.094, 3.519, 15.171], [8.141, 10.159, 17.043], [8.004, 8.778, 16.44], [8.496, 2.219, 18.424], [5.446, 8.559, 16.847], [7.813, 9.165, 13.509], [10.183, 1.597, 14.043], [6.445, 8.694, 13.258], [2.498, 0.262, 16.771], [1.024, 7.248, 12.876], [2.516, -0.069, 18.258], [8.988, 3.678, 13.279], [8.927, 6.296, 16.213], [10.449, 8.179, 16.25], [9.483, 0.272, 16.575], [8.012, 5.971, 17.356], [7.649, 1.999, 14.587], [5.584, 8.358, 14.471]]}, "run_times": ["melt and quench of 2 cells with the learned potential PET-MAD, 64 runs (170 atoms): 2,454 to 5,757 s each on 4 vCPUs (AMD EPYC, Intel Xeon).", "r²SCAN relaxation, 128 runs (170 atoms): 108 to 1,222 s each on 16 vCPUs (AMD EPYC, Intel Xeon).", "HSE06 single point, 4 runs (170 atoms): 408 to 921 s each on 16 vCPUs (AMD EPYC, Intel Xeon)."]}